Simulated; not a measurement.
{"formula": "C15H12MoN2O6", "space_group": "P-1", "property": "orbital make-up of the electronic states", "method": {"name": "r²SCAN+rVV10, with Löwdin's projections of the states", "program": "our DFT code", "known_error": "In our tests on 61 crystals, our DFT code and VASP agreed within 0.05 eV on a centre and 1 point on a share nine times in ten, but another choice of orbitals often changes a share by 10 to 60% of itself, and typically moves a centre by 0.1 eV, or by 0.3 for an early metal's d and 0.7 for a metal's p."}, "notes": ["Our DFT code projects the states on free atoms' orbitals, made orthogonal by Löwdin's method, and our own script averages over energy, so counts and shares are approximate.", "A shell's centre is the mean energy of the middle 80% of its filled states, over all its element's atoms, and its marks are the means around their 10% and 90% points. Its count includes its share of the bonds, so a formally empty shell has one too.", "Energies are from the valence-band top, and states are counted down to −12 eV. A shell may have gaps between its marks, so its centre is a mean and needn't be a level. Weight in a distant band can pull a mark far out, and the centre too.", "The shares of the highest filled and the lowest empty state are means over any states that are degenerate with them. Those within 0.3 eV can differ, since a flatter band nearby can outweigh that state.", "The rest of the states lies in shells that aren't named, such as most elements' outer s, or in no orbital, as between the atoms. Most metals' empty p shells aren't projected on, so their neighbours' counts and shares take in part of that weight."], "caution": "Some of these results are doubtful; see the notes after them.", "structure": {"cell": {"a": 9.09, "b": 9.734, "c": 10.238, "alpha": 63.86, "beta": 64.25, "gamma": 89.76}, "sites": [["N", "2i", 0.1767, 0.096, 0.4777], ["N", "2i", 0.2194, 0.2116, 0.3204], ["H", "2i", -0.0151, 0.1966, 0.5578], ["H", "2i", 0.0213, 0.379, 0.7034], ["H", "2i", 0.0604, 0.4725, 0.2482], ["H", "2i", 0.1434, 0.502, 0.7247], ["H", "2i", 0.2158, 0.2739, 0.758], ["H", "2i", 0.2257, 0.8921, 0.1744], ["H", "2i", 0.2292, 0.4306, 0.0635], ["H", "2i", 0.2426, 0.6167, 0.3342], ["H", "2i", 0.3492, 0.0642, 0.8674], ["H", "2i", 0.3523, 0.6154, 0.766], ["H", "2i", 0.3614, 0.7957, 0.0289], ["H", "2i", 0.4123, 0.2977, 0.4881], ["Mo", "2i", 0.3366, 0.9252, 0.4985], ["C", "2i", 0.0203, 0.003, 0.2314], ["C", "2i", 0.0161, 0.2228, -0.003], ["C", "2i", 0.0162, 0.4421, 0.7707], ["C", "2i", 0.0472, 0.1028, 0.5961], ["C", "2i", 0.0555, 0.8764, 0.8305], ["C", "2i", 0.1604, 0.1981, 0.8907], ["C", "2i", 0.1674, 0.9828, 0.1218], ["C", "2i", 0.236, 0.0792, 0.9529], ["C", "2i", 0.3451, 0.4203, 0.9773], ["C", "2i", 0.3556, 0.1987, 0.2131], ["C", "2i", 0.3578, 0.6083, 0.2447], ["C", "2i", 0.4135, 0.5232, 0.8096], ["C", "2i", 0.4251, 0.7084, 0.0764], ["C", "2i", 0.4252, 0.3039, 0.0369], ["C", "2i", 0.4366, 0.4898, 0.3029], ["O", "2i", 0.0624, 0.6633, 0.0545], ["O", "2i", 0.1953, 0.8551, 0.7284], ["O", "2i", 0.2437, 0.7882, 0.4814], ["O", "2i", 0.3626, 0.39, 0.4673], ["O", "2i", 0.4344, 0.0881, 0.2638], ["O", "2i", 0.4715, 0.1237, 0.5117]], "relaxed_in": "r²SCAN+rVV10", "starting_structure": "a measured one from the Crystallography Open Database"}, "values": {"filled_shells": {"N 2p": {"electrons_per_atom": 3.3, "centre_eV": -5.01, "lower_mark_eV": -9.3, "upper_mark_eV": -1.3}, "H 1s": {"electrons_per_atom": 0.6, "centre_eV": -6.18, "lower_mark_eV": -10.0, "upper_mark_eV": -3.3}, "Mo 4d": {"electrons_per_atom": 3.5, "centre_eV": -5.76, "lower_mark_eV": -8.5, "upper_mark_eV": -3.9}, "C 2p": {"electrons_per_atom": 2.7, "centre_eV": -5.44, "lower_mark_eV": -9.8, "upper_mark_eV": -1.4}, "O 2p": {"electrons_per_atom": 4.5, "centre_eV": -4.85, "lower_mark_eV": -8.6, "upper_mark_eV": -2.3}}, "shares_within_0.3_eV_of_the_valence_band_top_percent": {"C 2p": 65, "O 2p": 18, "N 2p": 14, "Mo 4d": 1, "H 1s": 1, "the rest": 1}, "shares_within_0.3_eV_of_the_conduction_band_bottom_percent": {"Mo 4d": 39, "C 2p": 31, "O 2p": 23, "N 2p": 4, "the rest": 3}, "shares_of_the_highest_filled_state_percent": {"C 2p": 62, "N 2p": 21, "O 2p": 14, "Mo 4d": 1, "the rest": 1}, "shares_of_the_lowest_empty_state_percent": {"Mo 4d": 41, "C 2p": 30, "O 2p": 23, "N 2p": 3, "the rest": 3}}, "ground_state": {"method": "r²SCAN+rVV10", "program": "our DFT code", "energy_above_hull_meV_per_atom": 258, "magnetic_order": "none"}, "notes_on_the_results": {"notes": ["What a shell has below the lowest energy that is counted, as in the 2s bands of N, O and F, is left out, so its count can be short. That limit may run through a band here, so the marks and centres of H 1s may depend on it.", "The remaining notes are on the crystal's structure and ground state.", "In our tests on crystals of molecules, so narrow a gap in r²SCAN+rVV10 was typically 25 to 40% narrower than HSE06's."]}, "run_times": {"this_property": ["Our DFT code, r²SCAN+rVV10 single point with density of states (72 atoms, 36 k-points, 7×7×7 k-mesh for the density of states): 6.6 min on 16 vCPUs (Intel Xeon)."]}}